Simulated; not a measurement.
{"formula": "CuMnVS4", "space_group": "Imma", "property": "electric field gradients and quadrupole couplings", "method": {"name": "r²SCAN", "program": "dft", "known_error": "In our tests on 74 crystals, none a known magnet or with a U, 83 quadrupole couplings lay typically 10% from the measured ones, but small ones can be far off, and in four salts with nearly degenerate d orbitals Fe's Mössbauer splittings were mostly 1.6 to 3 times too large."}, "notes": ["The gradients are for atoms at rest. Vzz is the tensor's principal value of largest size. A coupling is the size of eQVzz/h, for the isotope's tabulated quadrupole moment Q (Stone, IAEA, INDC(NDS)-0833, 2021). A site's number counts its element's sites in the structure's order.", "The gradients are those of the magnetic state, whose order, uneven filling of the orbitals or slight distortion can give a site a gradient or an asymmetry that the structure's symmetry forbids. Where it makes a site's atoms differ, the largest is given. An NQR line leaves out the hyperfine field of that order, which would split it.", "The remaining notes are on the crystal's structure and ground state.", "Without a U, r²SCAN can turn an insulating sulfide or selenide with moments into a metal, as r²SCAN did GaV₄S₈ in our tests, though most such metals had no gap in HSE06 either.", "r²SCAN can give a metal moments that are too large, or that the real one lacks, and can choose the wrong order."], "caution": "Some of these results are doubtful; see the notes after them.", "structure": {"cell": {"a": 6.812, "b": 7.051, "c": 10}, "sites": [["Cu", "4e", 0, 0.25, 0.6289], ["Mn", "4a", 0, 0, 0], ["V", "4c", 0.25, 0.25, 0.25], ["S", "8h", 0, 0.011, 0.241], ["S", "8i", 0.2371, 0.25, 0.0073]], "relaxed_in": "r²SCAN", "starting_structure": "a calculated one from the Alexandria database"}, "values": {"sites": {"Cu": {"Vzz_1e21_V_per_m2": -0.79, "asymmetry": 0.49, "Vzz_axis": "along a", "isotope": "63Cu", "quadrupole_coupling_size_MHz": 4.2, "highest_NQR_line_MHz": 2.18}, "Mn": {"Vzz_1e21_V_per_m2": 0.97, "asymmetry": 0.53, "isotope": "55Mn", "quadrupole_coupling_size_MHz": 7.71, "highest_NQR_line_MHz": 2.21}, "V": {"Vzz_1e21_V_per_m2": -4.36, "asymmetry": 0.68, "isotope": "51V", "quadrupole_coupling_size_MHz": 5.48, "highest_NQR_line_MHz": 1.12}, "S1": {"Vzz_1e21_V_per_m2": 4.04, "asymmetry": 0.38, "isotope": "33S", "quadrupole_coupling_size_MHz": 6.78, "highest_NQR_line_MHz": 3.47}, "S2": {"Vzz_1e21_V_per_m2": -4.56, "asymmetry": 0.27, "isotope": "33S", "quadrupole_coupling_size_MHz": 7.66, "highest_NQR_line_MHz": 3.88}}}, "ground_state": {"method": "r²SCAN", "program": "dft", "energy_above_hull_meV_per_atom": 0, "magnetic_order": "ferromagnetic"}, "notes_on_the_results": {"notes": ["By Löwdin's projections, Cu's d orbitals hold 9.68 electrons, and dxy + dx²−y² − (dxz + dyz)/2 − dz² is −0.03, with z along the axis of Vzz. These counts move charge from anions to cations, so they compare only between sites with like neighbours, and to about 0.03 electron. A positive imbalance makes Vzz more positive, but uneven p orbitals, which aren't counted, often outweigh it.", "At Mn, V, S1 and S2, a coarser mesh of k-points may change the gradient by up to a quarter, or by 0.04 × 10²¹ V/m² where it is small."]}, "run_times": {"this_property": ["r²SCAN single point with electric field gradients, 2 runs (14 atoms, spin-polarised): 40 s (384 k-points) and 90 s (10×10×10 k-mesh) on 16 vCPUs (AMD EPYC).", "r²SCAN single point (14 atoms, 384 k-points, spin-polarised): 50 s on 16 vCPUs (AMD EPYC).", "Together these used 48 vCPU-minutes."]}}